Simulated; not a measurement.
{"formula": "C14H15NO4", "space_group": "P-1", "property": "Bader charges", "method": {"name": "r²SCAN+rVV10, with Bader's analysis of the density", "program": "our DFT code", "known_error": "In our tests on over 100 crystals, our DFT code's and VASP's mean charges of an element differed by 0.01 e in the median, and by about 0.3 e at most, in perchlorates, where our DFT code's match a calculation with all the electrons."}, "notes": ["Sites are numbered by element in the order of the structure's list, and are given only where an element's atoms differ by 0.05 e or more.", "A Bader charge is not an oxidation state: in a salt it's usually smaller, and in an alloy it also counts how the atoms share the space.", "Our own script averages the atoms' charges, and gives any maximum of the density on a bond between two like atoms of a non-metal or metalloid to those atoms.", "The remaining notes are on the crystal's structure and ground state.", "In a crystal of molecules, the gap in r²SCAN+rVV10 was typically 35 to 45% narrower than by G₀W₀ in our tests."], "values": {"mean_charges_e": {"C": 0.32, "H": 0.11, "O": -1.21, "N": -1.26}, "charges_of_unlike_sites_e": {"C1": 0.57, "C2": 0.01, "C3": 0.01, "C4": 1.47, "C5": 0.0, "C6": 0.02, "C7": -0.01, "C8": 0.02, "C9": -0.01, "C10": 0.36, "C11": 0.62, "C12": 1.45, "C13": 0.02, "C14": 0.0, "H1": -0.01, "H2": 0.05, "H3": 0.07, "H4": 0.02, "H5": -0.01, "H6": 0.65, "H7": 0.1, "H8": -0.01, "H9": -0.01, "H10": -0.01, "H11": 0.01, "H12": 0.04, "H13": -0.01, "H14": 0.64, "H15": 0.05}, "mean_basin_volumes_Å3": {"C": 8.3, "H": 5.8, "O": 16.8, "N": 11.4}}, "structure": {"cell": {"a": 4.958, "b": 5.147, "c": 22.817, "alpha": 94.8, "beta": 97.1, "gamma": 98.63}, "sites": [["C", "2i", -0.0036, 0.3563, 0.1319], ["C", "2i", 0.0557, 0.3186, 0.0736], ["C", "2i", 0.0732, 0.9188, 0.3491], ["C", "2i", 0.0986, 0.2251, 0.236], ["C", "2i", 0.122, 0.216, 0.173], ["C", "2i", 0.1454, 0.8923, 0.4151], ["C", "2i", 0.2336, 0.1482, 0.0592], ["C", "2i", 0.2805, 0.1568, 0.4492], ["C", "2i", 0.3021, 0.0424, 0.1594], ["C", "2i", 0.3304, 0.03, 0.3231], ["C", "2i", 0.3606, 0.0033, 0.1016], ["C", "2i", 0.3968, 0.9388, 0.2154], ["C", "2i", 0.4632, 0.7328, 0.577], ["C", "2i", 0.4703, 0.295, 0.3569], ["H", "2i", 0.0397, 0.1887, 0.5666], ["H", "2i", -0.021, 0.7298, 0.3244], ["H", "2i", 0.0418, 0.5756, 0.96], ["H", "2i", 0.0749, 0.945, 0.6566], ["H", "2i", 0.1346, 0.2973, 0.4466], ["H", "2i", 0.1962, 0.4722, 0.8115], ["H", "2i", 0.2804, 0.1226, 0.0141], ["H", "2i", 0.288, 0.7497, 0.421], ["H", "2i", 0.3118, 0.8665, 0.5709], ["H", "2i", 0.3339, 0.1341, 0.4962], ["H", "2i", 0.3288, 0.4374, 0.3506], ["H", "2i", 0.3445, 0.6324, 0.6621], ["H", "2i", 0.3661, 0.5421, 0.5531], ["H", "2i", 0.3904, 0.2532, 0.8869], ["H", "2i", 0.4747, 0.8883, 0.3252], ["O", "2i", 0.0444, 0.644, 0.7376], ["O", "2i", 0.1751, 0.4751, 0.8536], ["O", "2i", 0.4459, 0.2186, 0.7756], ["O", "2i", 0.4719, 0.157, 0.9178], ["N", "2i", 0.2683, 0.058, 0.2598]], "relaxed_in": "r²SCAN+rVV10", "starting_structure": "a measured one from the Crystallography Open Database"}, "ground_state": {"method": "r²SCAN+rVV10", "program": "our DFT code", "energy_above_hull_meV_per_atom": 153, "magnetic_order": "none"}, "notes_on_the_results": {"notes": ["The remaining notes are on the crystal's structure and ground state.", "Its volume ends 5% smaller than in the measured structure from which it began. The calculation leaves out thermal and zero-point expansion."]}, "run_times": {"this_property": ["Our DFT code, r²SCAN+rVV10 single point with Bader charges (68 atoms, 72 k-points): 45 s on 16 vCPUs (AMD EPYC)."]}}